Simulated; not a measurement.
{"material": "amorphous SiO₂/largely crystalline HfO₂ with an oxide layer of 75% Mg and 25% Li", "family": "dipole layers between amorphous silica and largely crystalline hafnia", "design": {"dopant": "Mg", "codopant": "Li", "share": 25}, "added_cations_1e14_per_cm2": {"Li": 1.81, "Mg": 5.44}, "method": "Learned potentials made this structure. NEP89 quenched the two films, and PET-MAD relaxed them, and then, with every mass set to 25 u, melted the middle of the stack at 5000 K, held it at 3200 K for 4.5 ps, cooled it to 1400 K in 9 ps and then to 100 K, and relaxed it. r²SCAN at 500 eV (PAW, Γ point, dipole correction) then relaxed it for up to 12 steps, towards 0.12 eV/Å. Atoms tagged 0 stayed where the potentials put them, and those tagged 2 moved as one body. The undoped stacks' and crystalline oxides' values were calculated beforehand in the DFT code, with the same PAW files. A threshold shift is the vacuum step of a blank, which is the same stack with a layer of HfO₂, less this stack's.", "check_against_measurements": "This method missed its check: for six elements, differences between mean shifts were 0.32 V off, where 0.25 was allowed and predicting no change gives 0.44. That supports a large change's direction, and not its size. The other quantities are unchecked. No measured shift was compared for Li.", "limits": "There is no silicon channel, gate metal or fixed charge, and the layer was put at the interface by hand. The potentials have no explicit long-range electrostatics. PET-MAD's energies favour large dipoles more than r²SCAN's do, so it probably exaggerates differences between layers. The slab's free faces can set its gap. The melt's height is fixed by an assumed volume for each oxide, which the added thickness mostly repeats.", "note": "This is one small glass. Its step scatters from glass to glass by 0.6 to 1.2 V, depending on the layer, so only the mean of many is a prediction. A state's shares are as the DFT code divides it among the atoms, and another division would give other shares.", "zero_of_the_shifts": "The blank only adds HfO₂ to HfO₂, which should shift nothing, yet its vacuum step lies 0.26 ± 0.05 V from that of the stack with no layer, for an unknown cause. So the zero of these shifts is unsure by about that much, and those from the blank were mostly more negative than the measured ones.", "threshold_shift_of_all_cells_V": {"mean": -0.521, "standard_error": 0.086, "cells": 126, "mean_from_the_stack_with_no_layer": -0.262}, "r2SCAN": {"vacuum_step_hafnia_less_silica_eV": -0.303, "slab_gap_eV": 4.23, "highest_filled_state_shares": {"Si": 0.0, "O": 0.94, "Hf": 0.05, "Mg": 0.02, "Li": 0.0}, "lowest_empty_state_shares": {"Si": 0.23, "O": 0.66, "Hf": 0.05, "Mg": 0.04, "Li": 0.02}, "threshold_shift_V": -1.323, "largest_force_left_eV_per_angstrom": 0.067, "dopants": {"Li": {"effective_coordination_number": 2.92, "oxygen_bond_angstrom": 1.836, "share_of_its_oxygens_on_Si": 0.67, "share_of_its_oxygens_on_Hf": 0.67}, "Mg": {"effective_coordination_number": 4.32, "oxygen_bond_angstrom": 2.037, "share_of_its_oxygens_on_Si": 0.5, "share_of_its_oxygens_on_Hf": 0.64}}, "Si_O_Si_bridges": 40, "oxygens_on_one_Si": 17, "O_O_bonds": 0}, "structure_from_the_learned_potentials": {"cell_angstrom": [10.5, 10.5, 28.0], "elements": "Si Si O O Si O O Si O Si Si Si O O O O Si Si O O O O Si O O O O O Si O Si O O O O O Si O Si O Si O O O O O O O O O Si O Si Si Si Si O Si O O O O O Si Si O O O O O O Si O O O O O O Hf O O O O O Hf O O Hf O Hf O O Hf O O O Hf Hf O Hf Hf O O Hf O O O O Hf Hf O Hf Hf Hf O O O O Hf O O O O O O O Hf O Hf Hf O O Hf O O O O Hf Hf Hf O Hf O O O Mg O Mg Mg O Mg Mg O O Li Mg O Li O", "tags": "100111101110010111010010101001011010100111000111111010001110000100111010112212212112222221111121121222211212222121211112221111112122212121211122111111111111111", "positions_angstrom": [[6.294, 3.978, 14.09], [10.06, 7.42, 6.36], [2.42, 7.739, 7.499], [3.695, 8.08, 9.846], [8.32, 9.613, 15.741], [0.807, 3.418, 9.566], [6.426, 3.58, 10.476], [6.4, 3.985, 6.907], [4.699, 1.918, 11.672], [2.146, 0.036, 12.115], [6.177, 2.41, 11.577], [7.18, 6.887, 6.054], [9.618, 8.591, 7.412], [10.054, 4.02, 14.784], [2.889, 2.609, 8.423], [0.576, 9.349, 9.654], [0.012, 3.648, 11.0], [7.699, 4.237, 9.727], [6.654, 5.325, 5.964], [10.296, 5.275, 11.185], [2.307, 5.9, 5.703], [6.117, 7.909, 5.324], [4.702, 6.402, 13.135], [0.992, 3.598, 6.897], [3.785, 4.311, 10.123], [8.722, 7.001, 5.494], [9.437, 7.818, 11.032], [6.251, 1.048, 8.471], [8.091, 9.01, 7.777], [5.639, 5.099, 13.104], [3.432, 8.661, 8.349], [2.091, 0.752, 10.61], [2.27, 1.25, 13.097], [0.709, 1.144, 8.344], [8.972, 3.338, 10.156], [4.889, 4.062, 7.476], [9.016, 6.264, 11.371], [2.571, 5.163, 8.177], [4.986, 8.916, 5.949], [1.49, 7.301, 11.229], [1.514, 0.074, 9.218], [0.828, 9.519, 12.238], [0.806, 8.001, 5.456], [0.138, 6.085, 7.121], [6.625, 2.439, 6.326], [3.36, 9.394, 12.136], [7.138, 1.131, 10.976], [8.6, 6.231, 12.914], [10.103, 2.53, 12.159], [7.906, 5.759, 10.296], [4.495, 8.687, 11.144], [2.778, 10.134, 8.342], [0.417, 8.439, 10.99], [1.266, 2.675, 8.232], [3.678, 4.028, 8.543], [6.469, 0.862, 6.846], [5.227, 7.587, 12.081], [3.484, 7.37, 15.72], [6.832, 2.842, 13.035], [7.447, 4.266, 8.106], [7.717, 10.283, 6.79], [4.834, 8.659, 7.555], [3.55, 8.438, 5.262], [6.646, 0.129, 9.781], [1.484, 5.181, 6.952], [7.299, 7.582, 7.54], [3.193, 6.145, 12.721], [7.816, 9.603, 9.275], [2.26, 8.06, 14.941], [5.354, 0.035, 5.921], [5.48, 9.754, 10.467], [2.321, 7.546, 5.884], [7.668, 0.761, 19.01], [7.461, 4.7, 15.011], [3.662, 4.336, 22.687], [6.108, 7.83, 22.735], [4.881, 0.414, 17.983], [6.427, 6.078, 20.923], [7.544, 0.83, 21.202], [7.887, 6.278, 16.947], [3.707, 6.075, 20.726], [10.266, 0.734, 18.521], [2.436, 7.758, 19.087], [8.961, 9.578, 20.726], [7.545, 4.33, 21.209], [8.915, 7.831, 22.683], [3.661, 0.831, 22.678], [2.296, 7.828, 21.204], [6.103, 0.826, 22.727], [8.73, 6.328, 14.873], [2.759, 6.202, 16.673], [7.959, 2.672, 17.0], [9.14, 9.61, 18.6], [5.39, 5.759, 17.638], [8.909, 0.832, 22.679], [4.686, 6.903, 14.694], [0.868, 4.647, 16.283], [10.209, 6.078, 22.312], [10.205, 7.961, 18.353], [2.296, 4.33, 21.209], [4.961, 9.576, 22.306], [6.426, 2.58, 20.92], [1.181, 9.579, 20.924], [6.784, 4.331, 17.089], [0.387, 1.378, 15.061], [6.106, 4.325, 22.738], [2.155, 3.923, 14.877], [8.955, 2.584, 20.726], [4.958, 6.077, 22.314], [2.293, 0.83, 21.207], [3.706, 2.586, 20.728], [9.194, 6.197, 18.646], [7.548, 7.828, 21.208], [0.998, 2.804, 13.708], [1.177, 6.078, 20.917], [2.559, 0.808, 19.139], [9.796, 9.652, 16.42], [7.717, 7.832, 19.116], [3.754, 2.388, 18.575], [8.913, 4.336, 22.684], [3.709, 9.576, 20.722], [1.176, 2.579, 20.917], [1.99, 9.711, 17.156], [4.982, 7.889, 19.103], [2.765, 2.187, 16.89], [2.976, 4.289, 18.976], [1.086, 1.042, 16.954], [8.136, 8.286, 14.857], [10.208, 9.578, 22.313], [3.614, 6.185, 18.619], [0.858, 7.826, 22.734], [0.852, 0.83, 22.736], [4.958, 2.579, 22.313], [5.619, 2.861, 17.974], [0.856, 4.326, 22.734], [7.9, 4.473, 18.931], [3.665, 7.829, 22.677], [3.483, 9.483, 18.504], [10.207, 2.579, 22.311], [6.255, 7.644, 17.686], [0.121, 2.917, 17.158], [6.668, 1.095, 17.365], [6.432, 9.577, 20.915], [8.955, 6.08, 20.726], [0.264, 5.244, 18.151], [9.186, 2.335, 15.539], [7.798, 0.628, 15.446], [9.29, 2.616, 18.672], [2.356, 5.483, 11.077], [0.002, 6.5, 15.692], [2.133, 7.766, 13.053], [3.088, 2.669, 11.057], [5.464, 3.448, 15.367], [4.363, 8.306, 16.756], [8.866, 1.693, 11.174], [0.796, 8.196, 16.579], [7.338, 9.412, 17.123], [3.662, 3.074, 15.474], [1.62, 3.765, 11.849]]}, "structure_after_r2SCAN": {"cell_angstrom": [10.5, 10.5, 28.0], "elements": "Si Si O O Si O O Si O Si Si Si O O O O Si Si O O O O Si O O O O O Si O Si O O O O O Si O Si O Si O O O O O O O O O Si O Si Si Si Si O Si O O O O O Si Si O O O O O O Si O O O O O O Hf O O O O O Hf O O Hf O Hf O O Hf O O O Hf Hf O Hf Hf O O Hf O O O O Hf Hf O Hf Hf Hf O O O O Hf O O O O O O O Hf O Hf Hf O O Hf O O O O Hf Hf Hf O Hf O O O Mg O Mg Mg O Mg Mg O O Li Mg O Li O", "tags": "100111101110010111010010101001011010100111000111111010001110000100111010112212212112222221111121121222211212222121211112221111112122212121211122111111111111111", "positions_angstrom": [[6.334, 3.964, 14.006], [10.06, 7.42, 6.36], [2.42, 7.739, 7.499], [3.704, 8.054, 9.827], [8.353, 9.623, 15.598], [0.776, 3.444, 9.529], [6.409, 3.547, 10.416], [6.4, 3.985, 6.907], [4.722, 1.898, 11.654], [2.169, 0.009, 12.094], [6.198, 2.39, 11.537], [7.18, 6.887, 6.054], [9.618, 8.591, 7.412], [10.107, 4.01, 14.699], [2.889, 2.609, 8.423], [0.561, 9.352, 9.626], [0.012, 3.645, 10.984], [7.694, 4.226, 9.719], [6.654, 5.325, 5.964], [10.279, 5.269, 11.172], [2.307, 5.9, 5.703], [6.117, 7.909, 5.324], [4.741, 6.385, 13.038], [0.992, 3.598, 6.897], [3.799, 4.302, 10.114], [8.722, 7.001, 5.494], [9.427, 7.814, 10.989], [6.251, 1.048, 8.471], [8.091, 9.01, 7.777], [5.649, 5.059, 13.011], [3.432, 8.661, 8.349], [2.097, 0.734, 10.596], [2.324, 1.237, 13.055], [0.709, 1.144, 8.344], [8.958, 3.328, 10.166], [4.889, 4.062, 7.476], [9.0, 6.262, 11.329], [2.571, 5.163, 8.177], [4.986, 8.916, 5.949], [1.473, 7.281, 11.144], [1.509, 0.072, 9.211], [0.85, 9.49, 12.206], [0.806, 8.001, 5.456], [0.138, 6.085, 7.121], [6.625, 2.439, 6.326], [3.38, 9.369, 12.096], [7.157, 1.111, 10.955], [8.546, 6.221, 12.851], [10.135, 2.5, 12.121], [7.89, 5.756, 10.255], [4.518, 8.67, 11.108], [2.778, 10.134, 8.342], [0.408, 8.43, 10.949], [1.266, 2.675, 8.232], [3.678, 4.028, 8.543], [6.469, 0.862, 6.846], [5.293, 7.576, 12.006], [3.535, 7.396, 15.596], [6.904, 2.842, 12.954], [7.447, 4.266, 8.106], [7.717, 10.283, 6.79], [4.834, 8.659, 7.555], [3.55, 8.438, 5.262], [6.651, 0.12, 9.768], [1.484, 5.181, 6.952], [7.299, 7.582, 7.54], [3.232, 6.157, 12.605], [7.818, 9.592, 9.271], [2.318, 8.093, 14.816], [5.354, 0.035, 5.921], [5.459, 9.767, 10.42], [2.321, 7.546, 5.884], [7.688, 0.753, 18.867], [7.481, 4.705, 14.92], [3.701, 4.333, 22.541], [6.146, 7.828, 22.589], [4.914, 0.424, 17.852], [6.466, 6.076, 20.777], [7.583, 0.828, 21.056], [7.94, 6.294, 16.82], [3.745, 6.073, 20.58], [10.283, 0.729, 18.385], [2.483, 7.757, 18.937], [9.0, 9.575, 20.58], [7.584, 4.327, 21.063], [8.954, 7.828, 22.537], [3.7, 0.829, 22.532], [2.335, 7.825, 21.058], [6.141, 0.823, 22.582], [8.758, 6.344, 14.8], [2.802, 6.23, 16.537], [8.009, 2.668, 16.887], [9.161, 9.606, 18.459], [5.43, 5.766, 17.492], [8.948, 0.83, 22.533], [4.734, 6.898, 14.585], [0.932, 4.665, 16.17], [10.248, 6.076, 22.166], [10.246, 7.973, 18.227], [2.335, 4.327, 21.063], [5.0, 9.574, 22.16], [6.465, 2.578, 20.774], [1.22, 9.576, 20.778], [6.826, 4.324, 16.996], [0.428, 1.361, 14.98], [6.145, 4.323, 22.592], [2.221, 3.927, 14.767], [8.994, 2.581, 20.58], [4.997, 6.074, 22.168], [2.331, 0.828, 21.061], [3.744, 2.584, 20.582], [9.242, 6.218, 18.52], [7.586, 7.825, 21.062], [1.033, 2.797, 13.657], [1.216, 6.075, 20.771], [2.576, 0.816, 18.981], [9.822, 9.631, 16.286], [7.756, 7.842, 18.971], [3.8, 2.386, 18.434], [8.952, 4.333, 22.538], [3.748, 9.573, 20.576], [1.214, 2.576, 20.771], [2.033, 9.709, 17.015], [5.023, 7.888, 18.961], [2.837, 2.179, 16.745], [3.004, 4.286, 18.817], [1.149, 1.048, 16.869], [8.157, 8.291, 14.72], [10.247, 9.575, 22.167], [3.658, 6.18, 18.482], [0.896, 7.824, 22.588], [0.891, 0.828, 22.59], [4.997, 2.576, 22.167], [5.671, 2.864, 17.865], [0.895, 4.324, 22.588], [7.94, 4.485, 18.796], [3.704, 7.827, 22.531], [3.524, 9.49, 18.364], [10.246, 2.576, 22.165], [6.293, 7.654, 17.55], [0.195, 2.928, 17.059], [6.696, 1.098, 17.225], [6.471, 9.574, 20.769], [8.994, 6.078, 20.58], [0.31, 5.282, 18.004], [9.234, 2.318, 15.443], [7.846, 0.638, 15.3], [9.333, 2.6, 18.544], [2.352, 5.478, 11.002], [0.065, 6.514, 15.527], [2.122, 7.726, 12.968], [3.112, 2.659, 11.065], [5.508, 3.379, 15.253], [4.416, 8.336, 16.613], [8.866, 1.69, 11.195], [0.836, 8.208, 16.447], [7.37, 9.423, 16.977], [3.712, 3.001, 15.314], [1.629, 3.767, 11.794]]}, "run_times": ["melt and quench of 2 cells with the learned potential PET-MAD, 64 runs (159 atoms): 2,486 to 4,878 s each on 4 vCPUs (AMD EPYC, Intel Xeon).", "r²SCAN relaxation, 127 runs (159 atoms): 87 to 1,360 s each on 16 vCPUs (AMD EPYC, Intel Xeon).", "HSE06 single point, 4 runs (159 atoms): 569 to 758 s each on 16 vCPUs (Intel Xeon)."]}